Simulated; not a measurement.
{"formula": "CoIn2NpO8", "space_group": "C2/m", "property": "magnetic ground state among collinear orders", "method": {"name": "r²SCAN+U (U = 2.3 eV on Co and 1 eV on Np)", "program": "dft", "known_error": "On oxides and halides with a U in our tests, it told rightly whether a magnet has a net moment or is an antiferromagnet in 158 of 184, missed measured ordered moments by 0.3 μB on average, and gave an order to 10 of 11 that really have none."}, "notes": ["The moments are spins alone, and a site's is that within a sphere whose radius is about 0.4 of its atom's shortest bond.", "The values with spin–orbit coupling rest on a further run, with no atom moved and the spins started along c. All the others leave it out.", "In our tests on oxides, the gap in r²SCAN with a U missed measured ones by 0.5 eV on average, and was about as often too wide as too narrow.", "With spin–orbit coupling a gap in r²SCAN+U is usually too narrow, so it needn't be nearer the real one than the gap without."], "caution": "Some of these results are doubtful; see the notes after them.", "structure": {"cell": {"a": 7.079, "b": 6.611, "c": 6.539, "beta": 95.6}, "sites": [["Co", "2a", 0, 0, 0], ["In", "4i", 0.4703, 0, 0.2326], ["Np", "2c", 0, 0, 0.5], ["O", "4g", 0, 0.2846, 0], ["O", "4h", 0, 0.305, 0.5], ["O", "4i", 0.1683, 0, 0.2409], ["O", "4i", 0.1986, 0, 0.711]], "relaxed_in": "r²SCAN+U (U = 2.3 eV on Co and 1 eV on Np)", "starting_structure": "a calculated one from the Alexandria database"}, "values": {"magnetic_order": "antiferromagnetic", "kind_of_order_is_decided_in_this_method": false, "net_moment_μB_per_formula_unit": 0.0, "site_moments_μB": {"Co": [1.81, -1.81]}, "with_spin_orbit": {"sizes_of_spin_moments_μB": {"Co": 1.81}}, "without_it_on_the_same_k_points": {"sizes_of_spin_moments_μB": {"Co": 1.81}}, "list_of_orders": [{"order": "the ground state's order (spins opposed in all of the Co–Co pairs at 4.84 Å and none at 6.54 Å)", "energy_meV_per_magnetic_atom": -0.3}, {"order": "parallel spins", "energy_meV_per_magnetic_atom": 0}, {"order": "spins opposed in all of the Co–Co pairs at 4.84 Å and all at 6.54 Å", "energy_meV_per_magnetic_atom": 0.0}, {"order": "spins opposed in half of the Co–Co pairs at 4.84 Å and none at 6.54 Å", "energy_meV_per_magnetic_atom": 0.2}]}, "ground_state": {"method": "r²SCAN+U", "program": "dft", "energy_above_hull_meV_per_atom": 120}, "notes_on_the_results": {"notes": ["By their coarse meshes of k-points, the list's energies can be several meV off.", "The lowest orders that were compared lie within 1 meV per magnetic atom of each other, so in this method the crystal would order only below about 10 K, if at all, unless other pairs of spins couple more strongly.", "The magnetic order is undecided, since the lowest states are too close to rank with confidence. One of them has a net moment of 2.0 μB per formula unit, and the values are for another. Spins are opposed in all of the Co–Co pairs at 4.84 Å and in none at 6.54 Å. The spins form alternating (100) layers, 3.5 Å apart.", "This is the lowest state found from seven collinear starts. The list's distances and energies, per Co, are from rougher runs with fewer k-points, on the structure relaxed from parallel spins. With the full k-points, and relaxed only where that promised a gain, this state lies 0.4 meV per Co below parallel spins. Relaxing this order promised next to no gain, so its structure is the one to which the parallel start relaxed. The gap depends on the order: in r²SCAN+U and on the same k-points, another state, with a net moment of 2.0 μB per formula unit, has a gap that is 0.12 eV narrower. In the rougher runs, an opposed order at +0.6 meV per Co has a gap in r²SCAN+U that is 0.20 eV wider than parallel spins'. The list leaves out further states, from +0.3 up.", "The electrons with a U may settle in several states, and this is the lowest that a search found in this cell. A run that starts from free atoms' orbitals, with high parallel spins, ends instead in a metal with moments of 2.6 μB. That lies 28 meV per atom above the lowest state that a search of the orbitals finds, with both on a starting guess that a learned potential had relaxed and DFT hadn't."]}}